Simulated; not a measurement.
{"step": "Si–Si + a free H atom → Si• + H–Si, or a bridge of H", "site": "a vacancy of O", "place": "5.2 Å into the amorphous SiO₂ from interface 1, the Si face, (0001), of 4H-SiC under SiO₂", "stack": "SiO₂ on the polar faces of 4H-SiC", "series": ["the reactions of one O vacancy (at O221, a vacancy of O) in a stack of SiO₂ on the polar faces of 4H-SiC, by the reagent", "the step Si–Si + a free H atom → Si• + H–Si, or a bridge of H, at the O vacancy of amorphous SiO₂ in a stack of SiO₂ on the polar faces of 4H-SiC, by its depth at interface 1, the Si face, (0001), of 4H-SiC under SiO₂"], "model": "The clean cell has 282 atoms and is 11.1 × 11.1 Å in the plane. It repeats 15 Å of 4H-SiC and 11 Å of amorphous SiO₂, with no vacuum. In the plane the 4H-SiC has r²SCAN's lattice constant (a = 3.078 Å). The film is one small, fully bonded network of about 2.2 g/cm³, which stands in for the glass. Interface 1 has 11 Si–O bonds to the film, with one C adatom on three Si. Interface 2 has eight C–Si and three C–O bonds to the film. The cell is one of 48 networks that were annealed by switching bonds under a model of springs, with eight H atoms on chosen sorts of site. The learned potential PET-MAD relaxed the lowest, and r²SCAN chose among eight for a low energy, a clean gap, a small field in the channel and a usual density. The cell was aged until 47 anneals and pushes with PET-MAD proposed nothing that r²SCAN put 0.01 eV lower. r²SCAN then relaxed its atoms and its period. A real interface has many local structures, and this is only one.", "method": "Plane-wave PAW DFT in our DFT code, with waves that fade out about a cutoff of 510 eV and end at 561, the one k-point (¼, ¼, ¼) and 0.01 eV of Gaussian smearing. A model of springs sketched routes for this step, with its possible partners and the sides from which they meet. A learned potential followed those, and proposed 4 routes. The meta-GGA r²SCAN took a single point at each one's top, and relaxed the ends of each, with all atoms free in a fixed lattice. It ran a climbing-image nudged elastic band of five inner images on 2 of them, and the one with about the lowest top is given, with a preference for the named bonds and for low ends. The screened hybrid HSE06 then relaxed that route's ends and band again. The values in the double range-separated hybrid HISS and the long-range corrected hybrid LC-ωPBE are single points on HSE06's structures. The values in r²SCAN+rVV10 and the GGA RPBE are single points on r²SCAN's structures. The periodic images of each stage's fitted dipole are removed by this study's own model of layered dielectrics. Every functional's start, top and end were solved with a search for lower electronic states. This is one step at one site of one model, and another mechanism can be lower. The energies have no vibrations, tunnelling or temperature.", "known_errors": "Against 10 measured activation energies of H₂'s reaction with dangling bonds and of the H's loss, with zero-point terms, HSE06 was 0.35 eV off on average (16% of their size). That missed our marks, but beat predicting no change between like cases. The others' mean misses were: HISS 0.36 eV (17%), r²SCAN 0.39 eV (18%). At the Si and Ge of a channel, its barriers counted from H₂ in the gas were on average 0.33 eV too low (21%), and its energies to free an H atom 0.48 eV too high (18%). Some of the measured barriers count from H₂ dissolved in the oxide, which could move that first error by 0.1 eV (6%) either way. Those are all in Si, SiGe, SiC or SiO₂, and no other material's, passivant's or step's energy was checked. In 162 cases drawn at random, a wider search from another seed found a top over 0.1 eV lower in r²SCAN for 11, by up to 1.05 eV (65% of its barrier). In 124 cases, VASP's r²SCAN barrier on the same structures differed by 0.01 eV on average (0.9%). A site alone was relaxed once from the clean stack's structure, with no search for lower forms. ", "notes": ["In HSE06 the path from the start has to climb at least 0.36 eV out of a well past the top, which is more than its barrier. So no rate is given that way.", "In HSE06 the path passes a well of at least 0.36 eV, so it is more than one step, and only one of its tops was climbed.", "In r²SCAN the start lies under 0.03 eV below the top, and so is hardly a minimum.", "In r²SCAN the path from the start has to climb at least 1.30 eV out of a well past the top, which is more than its barrier. So no rate is given that way.", "In r²SCAN the path passes a well of at least 1.30 eV, so it is more than one step, and only one of its tops was climbed."], "conventions": "The reaction energy is the end's less the start's. Each is this route's own local minimum, with the reactants or the products side by side, and their lowest form can lie well under it. Atoms keep their numbers in the clean stack, but for added ones and the site's own H, which follow those, and z runs across the layers. Each near atom is given in one periodic image, so a bond may cross the cell's edge. An IAO charge is an atom's charge in our DFT code's intrinsic atomic orbitals.", "bonds_in_HSE06": {"broken": ["Si202–Si217"], "formed": ["Si217–H283"]}, "barrier_eV": {"HSE06": 0.05, "HISS": 0.07, "LC-ωPBE": 0.08, "r²SCAN": 0.02, "r²SCAN+rVV10": 0.03, "RPBE": 0.05}, "reverse_barrier_eV": {"HSE06": 1.98, "HISS": 2.22, "LC-ωPBE": 2.19, "r²SCAN": 1.96, "r²SCAN+rVV10": 1.94, "RPBE": 1.49}, "reaction_energy_eV": {"HSE06": -1.94, "HISS": -2.15, "LC-ωPBE": -2.11, "r²SCAN": -1.94, "r²SCAN+rVV10": -1.91, "RPBE": -1.45}, "eV over the neutral site alone and a free H atom": {"start": {"HSE06": 0.08, "HISS": 0.06, "LC-ωPBE": 0.08, "r²SCAN": -0.06, "r²SCAN+rVV10": -0.14, "RPBE": 0.22}, "top": {"HSE06": 0.13, "HISS": 0.13, "LC-ωPBE": 0.15, "r²SCAN": -0.04, "r²SCAN+rVV10": -0.11, "RPBE": 0.27}, "end": {"HSE06": -1.85, "HISS": -2.09, "LC-ωPBE": -2.03, "r²SCAN": -2.0, "r²SCAN+rVV10": -2.05, "RPBE": -1.23}}, "agreement_of_the_functionals": {"spread_of_the_barrier": "0.06 eV, where HSE06's barrier is 0.05 eV", "all_give_the_reaction_energy_one_sign": true}, "paths": {"HSE06": {"distance_along_it_angstrom": [0.0, 1.07, 2.25, 3.4, 4.41, 5.06, 5.93], "uncorrected_energy_eV": [0.0, 0.05, -1.14, -1.79, -1.58, -1.42, -1.94], "lengths_angstrom": {"Si202–Si217": [2.6, 2.61, 3.05, 3.5, 3.42, 3.73, 4.48], "Si217–H283": [3.53, 2.75, 2.29, 2.31, 1.72, 1.46, 1.46]}}, "r²SCAN": {"distance_along_it_angstrom": [0.0, 0.84, 2.07, 3.4, 4.52, 5.48, 6.47], "uncorrected_energy_eV": [0.0, 0.02, -1.07, -1.78, -1.68, -0.49, -1.94], "lengths_angstrom": {"Si202–Si217": [2.6, 2.61, 3.0, 3.51, 3.47, 3.95, 4.47], "Si217–H283": [3.47, 2.85, 2.31, 2.29, 1.53, 1.47, 1.46]}}}, "hydrogen's_vibrations_in_r²SCAN": {"moving_atoms_with_all_others_held": ["H283"], "harmonic_modes_per_cm": {"start": [148, 259, 325], "top": ["259i", 267, 454], "end": [793, 858, 2342]}, "zero_point_energy_to_add_eV": {"barrier": {"H": -0.001, "D": 0.0}, "reverse_barrier": {"H": -0.203, "D": -0.143}, "reaction_energy": {"H": 0.202, "D": 0.143}}}, "rates": {"about": "Estimates as (kT/h) exp(−barrier/kT), with any zero-point term above, and with no entropy or tunnelling. They are for atoms that already lie as at that end, so the supply of a reactant isn't in them. A barrier under 0.15 eV has none, nor has a path with no top between its ends, or an end that is held or that lies over a dip. The isotope ratio is from the harmonic partition functions of the modes above. An error of 0.1 eV is a factor of 18 at 125 °C, and of 6 at 400 °C.", "reverse at 125 °C": {"log10_per_second": {"HSE06": -9.6, "HISS": -12.6, "LC-ωPBE": -12.2, "r²SCAN": -9.3, "r²SCAN+rVV10": -9.1, "RPBE": -3.4}, "spread_in_decades": 9.2, "rate_over_that_with_D_for_every_moving_H": 4.5}, "reverse at 400 °C": {"log10_per_second": {"HSE06": -0.2, "HISS": -2.0, "LC-ωPBE": -1.7, "r²SCAN": 0.0, "r²SCAN+rVV10": 0.1, "RPBE": 3.5}, "spread_in_decades": 5.5, "rate_over_that_with_D_for_every_moving_H": 2.3}}, "electrons_in_HSE06": {"gap of 4H-SiC, eV": 3.13, "start": {"iao_charges": {"H283": 0.01, "Si217": 1.39, "Si202": 1.43}, "hirshfeld_spins": {"H283": 0.81}, "localised orbitals over the valence edge of 4H-SiC": [{"eV": -1.72, "spin": "down", "filling": 1.0, "largest_shares": {"Si217": 0.17, "Si202": 0.16, "O268": 0.05, "O239": 0.05}}]}, "top": {"iao_charges": {"H283": 0.03, "Si217": 1.39, "Si202": 1.39}, "hirshfeld_spins": {"H283": 0.68}, "localised orbitals over the valence edge of 4H-SiC": [{"eV": -1.71, "spin": "down", "filling": 1.0, "largest_shares": {"Si217": 0.15, "Si202": 0.14, "O239": 0.05, "O268": 0.05}}, {"eV": -1.08, "spin": "up", "filling": 1.0, "largest_shares": {"H283": 0.28, "Si217": 0.13, "Si202": 0.09}}, {"eV": 3.42, "spin": "down", "filling": 0.0, "largest_shares": {"H283": 0.57, "Si217": 0.11}}]}, "end": {"iao_charges": {"H283": -0.16, "Si217": 1.59, "Si202": 1.39}, "hirshfeld_spins": {"Si202": 0.64}, "localised orbitals over the valence edge of 4H-SiC": [{"eV": 0.54, "spin": "up", "filling": 1.0, "largest_shares": {"Si202": 0.58, "O265": 0.09, "O268": 0.09}}, {"eV": 3.86, "spin": "down", "filling": 0.0, "largest_shares": {"Si202": 0.22}}]}}, "ends_in_HSE06": {"start": [{"atom": "H283", "bonds_angstrom": {}}, {"atom": "Si217", "bonds_angstrom": {"O236": 1.647, "O239": 1.656, "O267": 1.668, "Si202": 2.596}, "bond_angles_degrees": [97.3, 99.4, 105.7, 115.7, 116.7, 122.7]}, {"atom": "Si202", "bonds_angstrom": {"O268": 1.623, "O243": 1.641, "O265": 1.646, "Si217": 2.596}, "bond_angles_degrees": [102.7, 104.2, 104.2, 108.4, 116.4, 119.6]}], "end": [{"atom": "H283", "bonds_angstrom": {"Si217": 1.455}}, {"atom": "Si217", "bonds_angstrom": {"H283": 1.455, "O236": 1.613, "O239": 1.643, "O267": 1.648}, "bond_angles_degrees": [104.2, 106.8, 108.6, 109.4, 111.7, 116.2]}, {"atom": "Si202", "bonds_angstrom": {"O268": 1.615, "O265": 1.624, "O243": 1.642}, "bond_angles_degrees": [103.8, 110.6, 110.9]}]}, "near_atoms_in_HSE06_angstrom": {"start": {"H283": [0.48, 0.74, 0.57], "Si202": [-1.29, -1.79, -0.73], "O239": [1.83, -0.95, -1.1], "O265": [-2.23, -0.54, -0.22], "O243": [-0.63, -2.51, 0.59], "Si217": [0.73, -1.32, -2.28], "O269": [-0.54, 2.58, -1.19], "O251": [-0.55, -0.28, 3.01], "O223": [-2.56, 1.98, 0.39], "Si192": [-3.35, 0.65, -0.11], "Si216": [-1.55, 3.14, -0.05], "O267": [0.49, -0.17, -3.47], "O280": [1.91, 2.13, -2.13], "Si197": [3.4, -0.8, -0.64], "O266": [1.68, 1.13, 3.04], "Si206": [0.96, -0.21, 3.58], "O268": [-2.36, -2.9, -1.25], "O260": [-0.6, 3.75, 1.13], "Si208": [-0.31, -3.89, 1.36], "O190": [-2.11, 1.1, -3.42], "O236": [1.45, -2.5, -3.19], "O282": [-2.94, -1.15, 3.01], "O240": [-4.67, 0.34, 0.82], "O254": [4.21, -1.98, -1.35], "Si219": [0.46, 0.02, -5.08], "O261": [-1.65, -4.69, 1.87], "Si207": [-3.25, -3.53, -2.42], "O229": [-2.95, -2.6, -3.69], "Si220": [2.48, -3.29, -4.18], "O225": [0.05, -1.38, -5.81]}, "top, those over 0.1 Å from the start": {"H283": [0.0, 0.0, 0.0]}, "end, those over 0.1 Å from the start": {"H283": [-0.32, -1.72, -1.94], "Si202": [-2.46, -2.15, 0.3], "O239": [1.9, -0.89, -1.18], "O265": [-2.6, -0.55, 0.1], "O243": [-0.97, -2.54, 0.87], "Si217": [0.95, -1.27, -2.47], "Si192": [-3.51, 0.79, -0.02], "O267": [0.67, -0.05, -3.54], "O280": [1.99, 2.17, -2.06], "O266": [1.58, 1.13, 3.07], "O268": [-2.54, -2.91, -1.12], "Si208": [-0.4, -3.92, 1.47], "O236": [1.67, -2.41, -3.35], "O240": [-4.85, 0.63, 0.88], "Si219": [0.55, 0.08, -5.14], "O261": [-1.7, -4.82, 1.89], "Si220": [2.61, -3.33, -4.28]}}, "other_routes_in_r²SCAN": ["Its top lies 0.01 eV under the given one's.", "Its start had the H atom bonded to the stack, and not free."], "run_times": ["r²SCAN relaxation in our DFT code (282 atoms): 48 s on 16 vCPUs (AMD EPYC).", "r²SCAN single point with a search for lower states in our DFT code, 5 runs (281 to 282 atoms): 100 to 753 s each on 16 vCPUs (AMD EPYC, Intel Xeon).", "sketches of the reaction's routes from a model of springs: 5 s on 2 vCPUs (AMD EPYC).", "searches for saddles and their ends with a learned potential, and not DFT (282 atoms): 53 s on one shared H100.", "r²SCAN single point in our DFT code, 4 runs (282 atoms): 81 to 146 s each on 16 vCPUs (AMD EPYC 9755, Intel Xeon).", "r²SCAN relaxation of a reaction's end in our DFT code, 9 runs (281 to 282 atoms): 107 to 572 s each on 16 vCPUs (AMD EPYC, AMD EPYC 9755, Intel Xeon, Intel Xeon 6975P-C).", "r²SCAN elastic band in our DFT code, 2 runs (282 atoms): 1,303 to 6,367 s each on 16 vCPUs (AMD EPYC, Intel Xeon).", "HSE06 relaxation in our DFT code (282 atoms): 221 s on 16 vCPUs (AMD EPYC).", "HSE06 single point with a search for lower states in our DFT code (282 atoms): 29 s on one H200.", "HSE06 relaxation of a reaction's end in our DFT code, 2 runs (281 to 282 atoms): 15 to 23 s each on one H100.", "HSE06 relaxation of a reaction's end in our DFT code (282 atoms): 440 s on 16 vCPUs (AMD EPYC).", "HSE06 elastic band in our DFT code (282 atoms): 9,972 s on 32 vCPUs (Intel Xeon).", "HSE06 single point with a search for lower states in our DFT code, 4 runs (281 to 282 atoms): 30 to 34 s each on one H100.", "HISS single point with a search for lower states in our DFT code, 4 runs (281 to 282 atoms): 45 to 47 s each on one H100.", "HISS single point with a search for lower states in our DFT code (282 atoms): 53 s on one H200.", "RPBE single point with a search for lower states in our DFT code, 5 runs (281 to 282 atoms): 92 to 259 s each on 16 vCPUs (AMD EPYC, Intel Xeon).", "r²SCAN+rVV10 single point with a search for lower states in our DFT code, 5 runs (281 to 282 atoms): 80 to 231 s each on 16 vCPUs (AMD EPYC, Intel Xeon, Intel Xeon 6975P-C).", "LC-ωPBE single point with a search for lower states in our DFT code, 4 runs (281 to 282 atoms): 62 to 70 s each on one H100.", "LC-ωPBE single point with a search for lower states in our DFT code (282 atoms): 68 s on one H200.", "r²SCAN displacements of hydrogen in our DFT code, 3 runs (282 atoms): 403 to 555 s each on 16 vCPUs (AMD EPYC, Intel Xeon)."]}